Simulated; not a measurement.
{"formula": "CdCr2O4", "space_group": "Fd-3m", "property": "the electronic and static permittivities, Born charges and optical vibrations at Γ", "method": {"name": "the dielectric response, starting from the crystal as relaxed in HSE06", "program": "our DFT code", "as_run": ["Our DFT code calculated the response to a field and the vibrations at Γ by perturbation theory in HSE06, for the relaxed crystal, in its magnetic order and averaged over that order's domains. The force constants come from a coarser k-mesh than usual, on which soft polar vibrations come out too soft."], "in_general": "Perturbation theory gives the electronic permittivity and, except in most magnets, the Born charges. Where it can't take the ground state's functional, another stands in. Harmonic vibrations give the ions' part. Against measurements, r²SCAN's electronic permittivity was typically 5% off (HSE06's 2%), at worst 31% high or 66% low, and the top frequency 3%. Across 120 crystals, r²SCAN's static permittivity was typically 4% off below 20, and 21% above. Our DFT code gives the electrons' response and force constants. A repeat uses VASP. Our own scripts take slopes where runs give only forces or Berry phases, impose symmetry and sum rules, find the modes, and apply Gonze and Lee's formulas."}, "caution": "Some of these results are doubtful; see the notes after them.", "values": {"electronic_permittivity": null, "static_permittivity": null, "refractive_index": null, "birefringence": null, "lowest_optical_vibration_at_Γ_in_cm⁻¹": null, "highest_vibration_at_Γ_without_the_longitudinal_shift_in_cm⁻¹": null, "highest_vibration_at_Γ_with_the_longitudinal_shift_in_cm⁻¹": null}, "structure": {"origin_choice": 2, "cell": {"a": 8.598}, "sites": [["Cd", "8a", 0.125, 0.125, 0.125], ["Cr", "16d", 0.5, 0.5, 0.5], ["O", "32e", 0.2686, 0.2686, 0.2686]], "relaxed_in": "HSE06", "starting_structure": "a measured one from the Crystallography Open Database"}, "notes_on_the_results": {"notes": ["Our DFT code calculated the response to a field and the vibrations at Γ by perturbation theory in HSE06, for the relaxed crystal, in its magnetic order and averaged over that order's domains. The force constants come from a coarser k-mesh than usual, on which soft polar vibrations come out too soft.", "This tool's values are printed only as calculated, and are too unsure to count as results. The response to a field didn't converge with the k-points of our usual mesh, and a run on a finer one gave no result.", "Electronic permittivity ε∞, with the ions held: 4.45. Well below the gap and above the vibrations, the mean gives a refractive index of 2.110.", "Born charges in e, as means over directions: Cd +2.38, Cr +3.10 (principal values +2.39, +2.39 and +4.52), O −2.14.", "Static permittivity, with the ions free and the cell held: 9.82. Of the 5.37 that the ions add to the mean, 3.11 comes from the vibration at 458 cm⁻¹ (kinetic energy 68% O and 32% Cr), 0.88 from that at 369 cm⁻¹ (84% Cr) and 0.81 from that at 155 cm⁻¹ (53% Cd, 31% Cr and 16% O). The polar vibrations' mean frequency, weighted by what each adds and taken over inverse squares, is 308 cm⁻¹.", "Optical vibrations at Γ, without the longitudinal shift, in cm⁻¹: 135 (×3), 155* (×3), 208 (×3), 311 (×2), 369* (×3), 404 (×3), 420 (×3), 446 (×2), 458* (×3), 468, 470 (×2), 499 (×3), 602* (×3), 605 (×3), 670, 704. Those marked * are infrared-active. The lowest one's kinetic energy is 97% Cd, and the highest one's 100% O. With the field that a long polar wave brings, the polar vibrations reach 696 cm⁻¹ at most, so the highest frequency is still the 704 of one that isn't polar."], "on_the_method": {"caveats": ["This tool's values are printed only as calculated, and are too unsure to count as results."]}}, "run_times": {"this_calculation": ["Our DFT code, HSE06 DFPT Γ-point phonons with their ground state (28 atoms, 18 k-points, spin-polarised): 59 min on 32 vCPUs (AMD EPYC).", "Our DFT code, HSE06 single point (28 atoms, 18 k-points, spin-polarised): 3.2 min on 16 vCPUs (Intel Xeon).", "Our DFT code, HSE06 DFPT permittivity and Born charges with their ground state (28 atoms, 18 k-points, spin-polarised): 11 min on 32 vCPUs (AMD EPYC).", "Our DFT code, HSE06 DFPT permittivity and Born charges with their ground state, unfinished (28 atoms, 64 k-points, spin-polarised): 10 h on 32 vCPUs (Intel Xeon).", "Together these used 358 vCPU-hours."]}}